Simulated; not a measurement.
{"formula": "Ca3Ti2O7", "space_group": "Imm2", "property": "relaxed structure and formation energy", "method": {"name": "r²SCAN", "program": "dft", "known_error": "On oxides and halides in our tests, it missed measured formation enthalpies by 0.07 eV per atom and volumes by 1% on average. Its competing phases and elements may have used any of our builds. Put on one zero, their energies agreed within 0.13 meV per atom in nine of ten, but about one magnetic run in fifty ended in another state."}, "notes": ["A learned potential took the relaxation's first steps, and DFT finished it. No distortion of lower symmetry was looked for, except any that an order of spins or orbitals brings, so the crystal may be unstable against one.", "The hull is built from a list of measured and predicted phases of these elements, in the same method. Most of those were relaxed by a learned potential and then loosely by DFT, which in a few left the potential's cell as it was.", "In our tests the cohesive energies of 22 transition metals missed by 0.4 eV per atom on average, and a compound carries its elements' errors in proportion.", "A label such as Ca1 counts that element's sites, in the structure's order.", "The formation energy is relative to fcc Ca, ω-Ti (lower in r²SCAN than its usual form) and O₂ molecules.", "The gap in r²SCAN is typically 20 to 30% too narrow, by our tests."], "structure": {"cell": {"a": 3.84, "b": 19.425, "c": 3.882}, "sites": [["Ca", "2a", 0, 0, 0], ["Ca", "4d", 0, 0.1851, 0.0416], ["Ti", "4d", 0, 0.3991, 0.0499], ["O", "2b", 0, 0.5, 0.0966], ["O", "4d", 0, 0.0986, 0.5791], ["O", "4d", 0, 0.3004, 0.0902], ["O", "4d", 0, 0.4007, 0.5739]], "relaxed_in": "r²SCAN", "before_relaxation": {"source": "a calculated one from the Alexandria database", "space_group": "Imm2", "cell": {"a": 3.875, "b": 19.499, "c": 3.979}, "sites": [["Ca", "2a", 0, 0, 0], ["Ca", "4d", 0, 0.1854, 0.0454], ["Ti", "4d", 0, 0.3988, 0.0656], ["O", "2b", 0, 0.5, 0.1314], ["O", "4d", 0, 0.0986, 0.6084], ["O", "4d", 0, 0.3002, 0.1291], ["O", "4d", 0, 0.4, 0.6035]]}}, "values": {"formation_energy_eV_per_atom": -3.366, "energy_above_hull_meV_per_atom": 45, "cohesive_energy_eV_per_atom": 6.32, "band_gap_eV": 2.64, "gap_is_direct": false, "least_direct_gap_eV": 3.08, "density_g_per_cm3": 3.76, "volume_Å3_per_atom": 12.06, "magnetic_order": "none", "dimensions_of_bonding": 3, "is_polar": true, "nearest_neighbours_Å": {"Ti–O": 1.85, "Ca–O": 2.25}, "neighbours": {"Ca1": "12 O at 2.48 to 3.01 Å [CaO₁₂ cuboctahedron]", "Ca2": "9 O at 2.25 to 2.88 Å", "Ti": "6 O at 1.85 to 2.03 Å [TiO₆ octahedron, uneven bonds, angles 84 to 96°]", "O1": "2 Ti at 1.97 Å (169° apart) and 4 Ca (2 at 2.48 and 2 at 3.01 Å)", "O2 and O4": "2 Ti at 1.85 to 2.03 Å (173 to 178° apart) and 4 Ca at 2.46 to 2.95 Å", "O3": "1 Ti at 1.92 Å and 5 Ca (1 at 2.25, 2 at 2.61 and 2 at 2.88 Å)"}, "shortest_distances_of_other_pairs_Å": {"Ca–Ti": 3.16, "Ca–Ca": 3.6, "Ti–Ti": 3.84}, "lowest_mixture_of_other_formulas": [{"formula": "Ca2TiO4", "space_group": "Pnma", "share_of_atoms": 0.583, "formation_energy_eV_per_atom": -3.386, "structure_is_by_analogy": true}, {"formula": "CaTiO3", "space_group": "Pnma", "share_of_atoms": 0.417, "formation_energy_eV_per_atom": -3.447, "structure_is_from": "the Materials Project"}], "energy_above_that_mixture_meV_per_atom": 45}, "measured": ["Measured on Ca3Ti2O7 (Cmc21): band gap 3.94 eV (single crystal, 300 K, optical absorption).", "Measured on Ca3Ti2O7 (Cmc21): density 3.75 g/cm³ (annealed at 1200 C).", "Measured on Ca3Ti2O7 (Cmc21): formation enthalpy -3950.5 kJ/mol (298 K).", "Measured on Ca3Ti2O7 (Cmc21): formation enthalpy -3999.1 kJ/mol (298 K)."], "notes_on_the_results": {"notes": ["Through its 12 O, Ca1 shares faces with 6 Ca and 8 Ti, and corners with 12 Ca. Through its 9 O, Ca2 shares faces with 5 Ca and 4 Ti, edges with 4 Ca, and corners with 8 Ca and 1 Ti. Through its 6 O, Ti shares faces with 8 Ca, and corners with 1 Ca and 5 Ti (Ti–O–Ti 169 to 178°).", "Another structure of this formula, one from the Materials Project in space group Cmc2_1, lies 35 meV per atom below the crystal. That structure has a formation energy of −3.401 eV per atom and 11.9 Å³ per atom, and is listed with 24 atoms in its primitive cell. On its own mesh of k-points, that structure's gap is 2.9 eV in r²SCAN. The Materials Project or the COD lists a sample in that space group.", "No moments survive from a start with parallel spins.", "The band gap is indirect, from the zone-boundary point k = (0.5, 0, 0.5) to the zone-boundary point k = (0, 1, 0). The least direct gap lies at a point near k = (0, 0.25, 0). Here k is in the reciprocal axes of the conventional cell."]}, "run_times": {"relaxation_and_ground_state": ["The learned potential PET-MAD, first guess at the structure, which DFT may not use (12 atoms): 16 s on 4 vCPUs (AMD EPYC).", "r²SCAN single point, 2 runs (12 atoms): 15 s (60 k-points, spin-polarised) and 26 s (256 k-points) on 4 vCPUs.", "r²SCAN relaxation (12 atoms, 60 k-points, 6 steps): 19 s on 4 vCPUs (Intel Xeon).", "r²SCAN single point with band energies, 3 runs (12 atoms, 60 k-points): from 9 s (bands at 23 k-points) to 26 s (bands at 95 k-points) on 4 vCPUs (AMD EPYC), summing to 47 s.", "Together these used 8.2 vCPU-minutes."]}}